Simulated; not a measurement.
{"formula": "BaSi2O5", "space_group": "C2/c", "property": "point defect", "of": {"defect": "Si vacancy", "site": ["Si", "8f", 0.237, 0.3758, 0.1795]}, "method": {"name": "r²SCAN supercell at one k-point, searched from several starting structures in PBEsol, corrected for its size, and set against HSE06's band edges", "program": "VASP 6.6.1, with our DFT code for the band edges and the permittivity, and pydefect 0.10.1 for the correction", "known_error": "This sort of defect wasn't checked systematically, but donors' levels deeper than 0.1 eV were 0.4 eV from measured ones on average, and anion vacancies' 0.6 eV; formation energies were 0.5 eV off for Schottky and Frenkel pairs, nearly all in halides, and a like calculation of neutral oxygen vacancies was 0.8 eV off."}, "notes": ["Only the nearest neighbours are listed, so longer bonds may be left out.", "The remaining notes are on the crystal's structure and ground state.", "The gap in r²SCAN is typically 20 to 30% too narrow, by our tests."], "caution": "Some of these results are doubtful; see the notes after them.", "structure": {"cell": {"a": 23.231, "b": 4.657, "c": 13.655, "beta": 97.53}, "sites": [["Ba", "4a", 0, 0, 0], ["Ba", "8f", 0.1638, 0.4523, 0.4362], ["Si", "8f", 0.0664, 0.1069, 0.7711], ["Si", "8f", 0.1022, 0.4116, 0.1504], ["Si", "8f", 0.237, 0.3758, 0.1795], ["O", "4e", 0, 0.77, 0.25], ["O", "8f", 0.0705, 0.4665, 0.5498], ["O", "8f", 0.0693, 0.1217, 0.1807], ["O", "8f", 0.0864, 0.0064, 0.3789], ["O", "8f", 0.1077, 0.3792, 0.7476], ["O", "8f", 0.1687, 0.322, 0.1355], ["O", "8f", 0.2297, 0.0072, 0.9061], ["O", "8f", 0.2369, 0.4354, 0.7806]], "relaxed_in": "r²SCAN", "starting_structure": "a measured one from the Crystallography Open Database"}, "values": {"stable_charges": null, "transition_levels": null, "formation_energy_with_fermi_level_at_valence_band_top_eV": null, "formation_energy_with_fermi_level_in_mid_gap_eV": null}, "ground_state": {"method": "r²SCAN", "program": "our DFT code", "energy_above_hull_meV_per_atom": 0, "magnetic_order": "none"}, "notes_on_the_results": {"notes": ["Charges from +2 to −4 were calculated, in a supercell of 96 atoms whose images lie 9.3 Å apart. There, at one mean-value k-point, away from Γ, VASP relaxed 65 defect structures with PBEsol, and then, with r²SCAN, the best at each charge that the defect held. A relaxation stops, often at its first step in the second functional, once it is predicted to gain under 4 meV more in the first or 8 meV in the second, and that gain is counted. One that runs out of steps may have up to 50 meV left. The size correction (after Kumagai and Oba) uses a static permittivity of 6.7 to 9.2 by axis. Of three sites it is on the one that is lowest at a charge of −4, by 0.40 and 0.53 eV in PBEsol. Its other charges were started only there, and on another site its levels may differ.", "The band edges are HSE06's, by our DFT code, 6.6 eV apart. Aligned by the mean electrostatic potential, HSE06's valence-band top lies 0.81 eV below r²SCAN's, and its conduction-band bottom 0.31 eV above r²SCAN's, whose gap is 5.45 eV with the supercell's settings. Unless it is said below, a deep level stays put while those edges move, so its depth changes by that edge's shift.", "The defect's levels aren't settled, since at a charge of −2 a run didn't finish or didn't settle.", "The study goes on without counting those runs of the defect, so none of the numbers below is settled. As the Fermi level rises through the gap, the defect's charge goes from +2 to +1, then 0, then −2, then −4. (+2/+1) lies 0.25 eV above the valence-band top and 6.33 eV below the conduction-band bottom. (+1/0) lies 1.74 eV above the valence-band top and 4.84 eV below the conduction-band bottom. (0/−2) lies 2.95 eV above the valence-band top and 3.63 eV below the conduction-band bottom. It takes more than one electron at once (negative U), and there the charge −1 lies 0.24 eV higher. (−2/−4) lies 4.32 eV above the valence-band top and 2.25 eV below the conduction-band bottom. It takes more than one electron at once, but there the charge −3 lies 0.03 eV higher, so near that a negative U isn't shown.", "At a charge of −4, one O atom nearby moves 1.1 Å away from the site, and then has 3 Ba at 2.37 to 2.45 Å, while 3 other O atoms move 0.6 to 0.9 Å away from the site. At a charge of −2, one Ba atom nearby moves 2.0 Å towards the site, and then has 7 O at 2.60 to 3.05 Å, and two O have formed a bond of 1.49 Å. At a charge of 0, one O atom nearby moves 2.4 Å, into the empty site, and then has 2 O at 1.44 to 1.48 Å. At a charge of +1, with one unpaired electron and 88% of the atoms' spin on two O, one O atom nearby moves 2.3 Å, into the empty site, and then has 2 O at 1.43 to 1.46 Å. At a charge of +2, one O atom nearby moves 2.0 Å, into the empty site, and then has 2 O at 1.39 to 1.52 Å, while one other O atom moves 1.1 Å, and 4 atoms have between them formed 3 O–O bonds of 1.39 to 1.52 Å.", "Formation energy, not settled: 5.13 eV with the Fermi level in mid-gap (3.82 eV at the valence-band top and −5.95 eV at the conduction-band bottom), under the conditions of growth that favour the defect most, with a chemical potential, counted from the element at 0 K, of −6.91 eV for Si, in equilibrium with O₂ gas at 1000 K and 1 bar and solid Ba₂Si₃O₈ from the Materials Project. Under the conditions that favour it least, it costs 6.91 eV more. Where the energy is below zero, the defect would form until it had moved the Fermi level.", "At a charge of 0 the defect can capture an electron from the conduction-band bottom, which frees 3.38 eV. Its luminescence isn't settled, since its levels aren't, so these numbers are only for information. The atoms then rearrange, by 26.8 amu^½ Å in mass-weighted distance, and give 3.51 eV to phonons, which is more than that, so it gives off no light. Of that relaxation, 0.45 eV is the correction for the cell's size, mostly for the ions' polarisation beyond it. The motion and its forces are only those within the cell. An atom moves by 1.5 Å or more, so that distance is too long if a like site lies nearer. By the forces that set off that motion, the phonons' mean energy is 63 meV, and so the Huang–Rhys factor is 56. The two states' parabolas cross 0.00 eV up, which is the classical barrier to capture without light. Any error in HSE06's gap passes into these energies. This capture is at the level (0/−1), 3.19 eV above the valence-band top and 3.38 eV below the conduction-band bottom. That isn't among the levels above, since the state at a charge of −1 misses being stable by 0.24 eV where it comes nearest. In that state, with one unpaired electron and 77% of the atoms' spin on two O, one Ba atom nearby moves 1.8 Å towards the site, and then has 8 O at 2.64 to 3.11 Å, and two O have formed a bond of 1.38 Å.", "At a charge of −2 at least one starting structure didn't settle, or rearranged the whole cell, and is left out. At a charge of −2 or above, the vacancy's holes can bond the anions around it in many ways. So further starting structures brought those anions together, or moved one towards the empty site. The most promising new structures, if any, were also relaxed in r²SCAN, and count where it finds them clearly lower. A still lower one isn't ruled out. That near the valence-band top, and at so high a charge, (+2/+1) may not lie in the gap at all, given the error of the correction for the cell's size.", "Another form of this crystal is 5 meV per atom lower, so this one may be unstable to a distortion that this supercell can't hold."]}, "run_times": {"this_property": ["Our DFT code, r²SCAN single point (48 atoms, 15 k-points): 13 s on 16 vCPUs (AMD EPYC).", "Our DFT code, HSE06 single point (48 atoms, 10 k-points): 2.6 min on 32 vCPUs (AMD EPYC).", "Our DFT code, r²SCAN single point with band energies (48 atoms, 48 k-points, bands at 4 k-points): 21 s on 16 vCPUs (AMD EPYC).", "Our DFT code, r²SCAN DFPT Γ-point phonons, permittivity and Born charges with their ground state (48 atoms, 15 k-points, further k-points of its own for the field's response): 2.3 min on 16 vCPUs (AMD EPYC).", "pydefect, finite-size charge corrections, 59 runs: 2 to 4 s each on 4 vCPUs, summing to 2.5 min.", "Its runs, timed or not, include those on the perfect crystal, and any on an element, but not those behind its hull of competing phases."]}}